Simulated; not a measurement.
{"fragment": "CH2CH", "formula": "C2H3", "face": "IrSi(011)", "about": "Part of a network of reactions for the thermal atomic layer deposition of IrSi on itself. The slab was cut from the crystal at rev-vdW-DF2's lattice (a = 5.556, b = 3.295, c = 6.265 Å), and is 7.4 Å thick, with its lowest 50% of atoms held and Si outermost. In rev-vdW-DF2 it had the lowest surface energy, by only 1 to 3%, of 38 endings of 9 low-index faces that aren't polar, each in its smallest cell, at chemical potentials midway between those of the film's equilibria with its two neighbouring solids. In rev-vdW-DF2's tests of this slab with Cl, CO and an adatom, a finer k-mesh than the energies' moved an energy of adsorption by up to 0.03 eV (1.6%), and more held layers by 0.07 eV (4.1%), where the percentages are of those energies' mean size.", "method": "Plane-wave PAW DFT. rev-vdW-DF2 made the structures and vibrations, from starts that learned potentials proposed, and r²SCAN+rVV10, optB88-vdW and RPBE are single points on those structures. optB88-vdW is close kin to rev-vdW-DF2, so their agreement shows little, and RPBE has no dispersion, so it binds large fragments too weakly. A star marks what is adsorbed. Each fragment is alone in its cell on a clean face, where a film that grows is crowded and rough. Energies are electronic, with no zero-point energy unless they say so. The slab is Ir48Si48, with its lowest 48 atoms held, in a cell of 1.57 nm² by 25 Å, with a dipole correction. Its k-mesh is 2×2 shifted for structures and 2×2 shifted for energies, which are extrapolated from a Gaussian smearing of 0.2 eV. Each energy had a search for lower electronic states. rev-vdW-DF2's also tested for a magnet, and the other methods have spin only where it found one. Free molecules and solids were relaxed in rev-vdW-DF2 too, in cells and meshes of their own, and each method has one cutoff for them and the slab. Atoms count as bonded within 1.22 times the sum of their covalent radii plus 0.1 Å, and hollows of different stacking aren't told apart. Wavenumbers are with the slab held still, so by the reduced mass the stretch of a bond to one of its atoms is too low, by up to about half where that atom is much the lighter.", "search": "The learned potential PET-MAD relaxed 40 starts, which were made by docking it at random sites. It then tried 16 changes to the lowest. Another learned potential relaxed 96 more starts. DFT relaxed 5 of the proposed structures.", "known_errors": ["Against 9 binding energies of H, O and small molecules on Ru, Rh and Ir, derived from measurements, the mean absolute error was 0.33 eV (29% of the mean size) in rev-vdW-DF2, 0.49 (43%) in r²SCAN+rVV10, 0.33 (29%) in optB88-vdW and 0.29 (25%) in RPBE. In rev-vdW-DF2, all of them were too strong. RPBE's error is mostly that of NH₃ and two alkanes, which it binds too weakly or not at all. In rev-vdW-DF2, 7 differences between them of over 0.2 eV (0.61 on average) were 25% off, and 100% had the right sign. So rev-vdW-DF2 missed our pass mark (0.2 eV and 25%, with differences under 50% off and 85% right in sign). Trends between faces are barely tested. No measured case had a halogen, a precursor or a large ligand, or was on Mo or a compound.", "A random 75 early fragments were searched again, about three times as hard and from another seed. In rev-vdW-DF2 that found a state over 0.1 eV lower (3% of a mean formation energy) in 6 of them, by at most 0.8 eV. The larger ones among them had had about 50 to 65 starts on PET-MAD, where later ones have 112."], "formation_energy_eV": {"reaction": "2 CH4(g) → CH2CH* + 2.5 H2(g)", "rev-vdW-DF2": 1.7, "r²SCAN+rVV10": 1.7, "optB88-vdW": 1.8, "RPBE": 2.4, "range": "0.70 eV, 37% of their mean size (0.10 eV without RPBE)", "signs": "agree"}, "in_rev-vdW-DF2": {"bonded": "C to 1 Ir and 1 Si; C to 1 Si", "bonds_to_the_slab_Å": {"C1–Si(s)": [1.86], "C1–Ir(s)": [2.21], "C3–Si(s)": [1.94]}, "own_bonds_Å": {"C1–H2": 1.1, "C1–C3": 1.53, "C3–H4": 1.1, "C3–H5": 1.1}, "bader_charge_e": -1.28, "bader_charges_e": {"C1": -0.8, "H2": 0.05, "C3": -0.58, "H4": 0.02, "H5": 0.03}, "work_function_eV": {"clean": 4.95, "with_it": 4.81}, "d_band_centre_of_the_bonded_atoms_when_clean_eV": -2.14, "largest_move_of_a_slab_atom_Å": 0.3, "poses_and_their_eV_above_it_on_the_structures_mesh": [["C to 1 Ir and 1 Si; C to 1 Si", 0.0], ["C to 1 Ir and 1 Si; C to 1 Si", 0.02], ["C to 2 Ir; C to 1 Si", 0.14], ["C to 1 Si", 0.21], ["C to 2 Ir and 1 Si; C to 1 Si", 0.44]], "structure_Å": "C1 0.00 0.00 1.21; H2 -0.68 0.69 1.73; C3 0.10 -1.40 1.82; H4 -0.78 -1.63 2.44; H5 1.01 -1.57 2.42; Ir(s) -0.76 -0.39 -0.82; Si(s) 1.34 0.71 0.13; Si(s) 0.09 -2.45 0.19"}, "run_times": ["a search for a fragment's poses with the learned potential PET-MAD (101 atoms): 170 s on 16 vCPUs (Intel Xeon).", "relaxations with a learned potential, and not DFT (101 atoms): 15 s on one shared H100.", "rev-vdW-DF2 relaxation of a slab, 6 runs (96 to 101 atoms): 55 to 382 s each on 16 vCPUs (AMD EPYC, Intel Xeon).", "rev-vdW-DF2 single point on a slab, with a search for lower electronic states, 3 runs (96 to 101 atoms): 29 to 355 s each on 16 vCPUs (AMD EPYC).", "r²SCAN+rVV10 single point on a slab, with a search for lower electronic states, 2 runs (96 to 101 atoms): 116 to 136 s each on 16 vCPUs (AMD EPYC).", "optB88-vdW single point on a slab, with a search for lower electronic states, 2 runs (96 to 101 atoms): 31 to 52 s each on 16 vCPUs (AMD EPYC).", "RPBE single point on a slab, with a search for lower electronic states, 2 runs (96 to 101 atoms): 21 to 45 s each on 16 vCPUs (AMD EPYC).", "rev-vdW-DF2 force constants of an adsorbate by finite differences in the DFT code (101 atoms): 630 s on 16 vCPUs (AMD EPYC)."]}